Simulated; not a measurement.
{"formula": "Na2CdPdCl6", "space_group": "P1", "property": "electric field gradients and quadrupole couplings", "method": {"name": "r²SCAN+rVV10", "program": "dft", "known_error": "In our tests on 74 crystals, 83 quadrupole couplings of various elements lay typically 10% from the measured ones, and within 25% four times in five, though small ones can be far off."}, "notes": ["The gradients are for atoms at rest. Vzz is the tensor's principal value of largest size. A coupling is the size of eQVzz/h, for the isotope's tabulated quadrupole moment Q (Stone, IAEA, INDC(NDS)-0833, 2021). A site's number counts its element's sites in the structure's order.", "The remaining notes are on the crystal's structure and ground state.", "In our tests on compounds of Rh, Ir, Pd, Pt or Au with oxygen or a halogen, the gap in r²SCAN+rVV10 was typically 30 to 50% narrower than HSE06's, which may itself be too wide."], "caution": "The crystal's structure or ground state is in some doubt; see the notes after the results.", "values": {"sites": {"Na1": {"Vzz_1e21_V_per_m2": 0.7, "asymmetry": 0.28, "isotope": "23Na", "quadrupole_coupling_size_MHz": 1.76, "highest_NQR_line_MHz": 0.893}, "Na2": {"Vzz_1e21_V_per_m2": 0.51, "asymmetry": 0.2, "isotope": "23Na", "quadrupole_coupling_size_MHz": 1.29, "highest_NQR_line_MHz": 0.648}, "Cd": {"Vzz_1e21_V_per_m2": -15.4, "asymmetry": 0.11}, "Pd": {"Vzz_1e21_V_per_m2": null}, "Cl1": {"Vzz_1e21_V_per_m2": 16.7, "asymmetry": 0.26, "Vzz_axis": "towards a neighbouring Pd", "isotope": "35Cl", "quadrupole_coupling_size_MHz": 32.9, "highest_NQR_line_MHz": 16.6}, "Cl2": {"Vzz_1e21_V_per_m2": 17.9, "asymmetry": 0.26, "Vzz_axis": "towards a neighbouring Pd", "isotope": "35Cl", "quadrupole_coupling_size_MHz": 35.4, "highest_NQR_line_MHz": 17.9}, "Cl3": {"Vzz_1e21_V_per_m2": 17.9, "asymmetry": 0.45, "Vzz_axis": "towards a neighbouring Pd", "isotope": "35Cl", "quadrupole_coupling_size_MHz": 35.4, "highest_NQR_line_MHz": 18.3}, "Cl4": {"Vzz_1e21_V_per_m2": 18.1, "asymmetry": 0.26, "Vzz_axis": "towards a neighbouring Pd", "isotope": "35Cl", "quadrupole_coupling_size_MHz": 35.8, "highest_NQR_line_MHz": 18.1}, "Cl5": {"Vzz_1e21_V_per_m2": 11.9, "asymmetry": 0.32, "Vzz_axis": "towards a neighbouring Cd", "isotope": "35Cl", "quadrupole_coupling_size_MHz": 23.5, "highest_NQR_line_MHz": 11.9}, "Cl6": {"Vzz_1e21_V_per_m2": 10.9, "asymmetry": 0.23, "Vzz_axis": "towards a neighbouring Cd", "isotope": "35Cl", "quadrupole_coupling_size_MHz": 21.4, "highest_NQR_line_MHz": 10.8}}}, "structure": {"cell": {"a": 6.373, "b": 6.905, "c": 6.852, "alpha": 63.57, "beta": 65.49, "gamma": 89.38}, "sites": [["Na", "1a", 0, 0, 0], ["Na", "1a", 0.4743, 0.504, 0.015], ["Cd", "1a", 0.7842, 0.4099, 0.4278], ["Pd", "1a", 0.2945, 0.926, 0.4141], ["Cl", "1a", 0.0703, 0.1635, 0.2674], ["Cl", "1a", 0.1962, 0.6975, 0.2832], ["Cl", "1a", 0.381, 0.164, 0.5391], ["Cl", "1a", 0.5461, 0.7126, 0.5338], ["Cl", "1a", 0.695, 0.2139, 0.8596], ["Cl", "1a", 0.8854, 0.633, -0.0119]], "relaxed_in": "r²SCAN+rVV10", "starting_structure": "a calculated one from the Alexandria database"}, "ground_state": {"method": "r²SCAN+rVV10", "program": "dft", "energy_above_hull_meV_per_atom": 64, "magnetic_order": "none"}, "notes_on_the_results": {"notes": ["In 10²¹ V/m², Vzz comes out as −25.7 (asymmetry 0.01) at Pd. That isn't given as a value, since it's what is left of large parts that cancel, on which our codes have disagreed.", "By Löwdin's projections, Cl2's p orbital along the axis of Vzz holds 1.66 electrons, and the two across it 1.95 each on average; Cl3's p orbital along the axis of Vzz holds 1.66 electrons, and the two across it 1.94 each on average; Cl4's p orbital along the axis of Vzz holds 1.65 electrons, and the two across it 1.95 each on average. These counts move charge from anions to cations, so they compare only between sites with like neighbours, and to about 0.03 electron. In our tests such counts followed large changes of a gradient, but not always those of about 10%.", "The remaining notes are on the crystal's structure and ground state.", "The crystal's relaxation moved far from the starting structure."]}, "run_times": {"this_property": ["r²SCAN+rVV10 single point with electric field gradients (10 atoms, 180 k-points): 26 s on 16 vCPUs (Intel Xeon).", "r²SCAN+rVV10 single point (10 atoms, 180 k-points): 30 s on 16 vCPUs (Intel Xeon).", "Together these used 15 vCPU-minutes."]}}